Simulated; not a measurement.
{"formula": "Zr3RuGa3", "space_group": "C2/m", "property": "electric field gradients and quadrupole couplings", "method": {"name": "r²SCAN", "program": "dft", "known_error": "In our tests on 74 crystals, 83 quadrupole couplings of various elements lay typically 10% from the measured ones, and within 25% four times in five, though small ones can be far off."}, "notes": ["The gradients are for atoms at rest. Vzz is the tensor's principal value of largest size. A coupling is the size of eQVzz/h, for the isotope's tabulated quadrupole moment Q (Stone, IAEA, INDC(NDS)-0833, 2021). A site's number counts its element's sites in the structure's order."], "caution": "Some of these results are doubtful; see the notes after them.", "structure": {"cell": {"a": 10.301, "b": 3.97, "c": 13.406, "beta": 109.79}, "sites": [["Zr", "4i", 0.0286, 0, 0.3754], ["Zr", "4i", 0.1064, 0, 0.9224], ["Zr", "4i", 0.2416, 0, 0.2301], ["Ru", "4i", 0.2676, 0, 0.5957], ["Ga", "4i", 0.3736, 0, 0.4516], ["Ga", "4i", 0.3831, 0, 0.9263], ["Ga", "4i", 0.472, 0, 0.7716]], "relaxed_in": "r²SCAN", "starting_structure": "a calculated one from the Alexandria database"}, "values": {"sites": {"Zr1": {"Vzz_1e21_V_per_m2": -3.36, "asymmetry": 0.38, "isotope": "91Zr", "quadrupole_coupling_size_MHz": 14.3, "highest_NQR_line_MHz": 4.17}, "Zr2": {"Vzz_1e21_V_per_m2": 2.55, "asymmetry": 0.46, "isotope": "91Zr", "quadrupole_coupling_size_MHz": 10.8, "highest_NQR_line_MHz": 3.13}, "Zr3": {"Vzz_1e21_V_per_m2": -2.18, "asymmetry": 0.77, "isotope": "91Zr", "quadrupole_coupling_size_MHz": 9.27, "highest_NQR_line_MHz": 2.55}, "Ru": {"Vzz_1e21_V_per_m2": -3.82, "asymmetry": 0.57, "isotope": "101Ru", "quadrupole_coupling_size_MHz": 42.5, "highest_NQR_line_MHz": 12.1}, "Ga1": {"Vzz_1e21_V_per_m2": 4.08, "asymmetry": 0.95, "Vzz_axis": "towards a neighbouring Ga", "isotope": "69Ga", "quadrupole_coupling_size_MHz": 16.9, "highest_NQR_line_MHz": 9.62}, "Ga2": {"Vzz_1e21_V_per_m2": -1.96, "asymmetry": 0.37, "Vzz_axis": "along b", "isotope": "69Ga", "quadrupole_coupling_size_MHz": 8.1, "highest_NQR_line_MHz": 4.14}, "Ga3": {"Vzz_1e21_V_per_m2": 3.31, "asymmetry": 0.63, "Vzz_axis": "towards a neighbouring Ga", "isotope": "69Ga", "quadrupole_coupling_size_MHz": 13.7, "highest_NQR_line_MHz": 7.29}}}, "ground_state": {"method": "r²SCAN", "program": "dft", "energy_above_hull_meV_per_atom": 73, "magnetic_order": "none"}, "notes_on_the_results": {"notes": ["By Löwdin's projections, Ga1's p orbital along the axis of Vzz holds 0.78 electrons, and the two across it 0.85 each on average; Ga2's p orbital along the axis of Vzz holds 0.91 electrons, and the two across it 0.84 each on average; Ga3's p orbital along the axis of Vzz holds 0.81 electrons, and the two across it 0.91 each on average. These counts move charge from anions to cations, so they compare only between sites with like neighbours, and to about 0.03 electron. In our tests an imbalance of under 0.2 electron followed the gradient poorly.", "At Zr1, Zr2, Zr3 and Ru, a coarser mesh of k-points may change the gradient by up to a quarter, or by 0.04 × 10²¹ V/m² where it is small.", "Where the asymmetry is near 1, Vzz's sign and axis say little."]}, "run_times": {"this_property": ["r²SCAN single point with electric field gradients, 2 runs (14 atoms): 21 s (405 k-points) and 22 s (800 k-points) on 16 vCPUs.", "r²SCAN single point (14 atoms, 405 k-points): 47 s on 16 vCPUs (Intel Xeon).", "Together these used 24 vCPU-minutes."]}}